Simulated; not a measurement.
{"formula": "Ni2RuZnN", "space_group": "P4/mmm", "property": "electric field gradients and quadrupole couplings", "method": {"name": "r²SCAN", "program": "our DFT code", "known_error": "In our tests on 74 crystals, none a known magnet or with a U, 83 quadrupole couplings lay typically 10% from the measured ones, but small ones can be far off, and in four salts with nearly degenerate d orbitals Fe's Mössbauer splittings were mostly 1.6 to 3 times too large."}, "notes": ["The gradients are for atoms at rest. Vzz is the tensor's principal value of largest size. A coupling is the size of eQVzz/h, for the isotope's tabulated quadrupole moment Q (Stone, IAEA, INDC(NDS)-0833, 2021).", "The gradient at Ni is less sure than the known error says. In our repeats of gradients over 0.3 × 10²¹ V/m² that passed our other checks, our DFT code's and VASP's sizes differed by over a quarter at 17 of 48 sites of Ni and 12 of 44 of Ir, against 4% of all others.", "The gradients are those of the magnetic state, whose order, uneven filling of the orbitals or slight distortion can give a site a gradient or an asymmetry that the structure's symmetry forbids. Where it makes a site's atoms differ, the largest is given. An NQR line leaves out the hyperfine field of that order, which would split it."], "caution": "Some of these results are doubtful; see the notes after them.", "structure": {"cell": {"a": 3.772, "c": 3.91}, "sites": [["Ni", "2e", 0, 0.5, 0.5], ["Ru", "1a", 0, 0, 0], ["Zn", "1c", 0.5, 0.5, 0], ["N", "1b", 0, 0, 0.5]], "relaxed_in": "r²SCAN", "starting_structure": "a calculated one from the Alexandria database"}, "values": {"sites": {"Ni": {"Vzz_1e21_V_per_m2": 6.9, "asymmetry": 0.89, "isotope": "61Ni", "quadrupole_coupling_size_MHz": 27.0, "highest_NQR_line_MHz": 15.2}, "Ru": {"Vzz_1e21_V_per_m2": 0.7, "asymmetry": 0.0, "isotope": "101Ru", "quadrupole_coupling_size_MHz": 7.75, "highest_NQR_line_MHz": 2.33}, "Zn": {"Vzz_1e21_V_per_m2": 4.05, "asymmetry": 0.0, "isotope": "67Zn", "quadrupole_coupling_size_MHz": 12.0, "highest_NQR_line_MHz": 3.59}, "N": {"Vzz_1e21_V_per_m2": -2.75, "asymmetry": 0.0, "Vzz_axis": "along c (towards a neighbouring Ru)", "isotope": "14N", "quadrupole_coupling_size_MHz": 1.36, "highest_NQR_line_MHz": 1.02}}}, "ground_state": {"method": "r²SCAN", "program": "our DFT code", "energy_above_hull_meV_per_atom": 60, "magnetic_order": "ferromagnetic", "kind_of_order_is_decided_in_this_method": false}, "notes_on_the_results": {"notes": ["By Löwdin's projections, N's p orbital along the axis of Vzz holds 1.46 electrons, and the two across it 1.40 each on average. These counts move charge from anions to cations, so they compare only between sites with like neighbours, and to about 0.03 electron. In our tests an imbalance of under 0.2 electron followed the gradient poorly.", "At Ni, Ru and Zn, a coarser mesh of k-points may change the gradient by up to a quarter, or by 0.04 × 10²¹ V/m² where it is small.", "Where the asymmetry is near 1, Vzz's sign and axis say little.", "The remaining notes are on the crystal's structure and ground state.", "The magnetic order is undecided, since the lowest states are too close to rank with confidence. DFT often gives a metal weak moments that the real one lacks, so this one's may not be real."]}, "run_times": {"this_property": ["Our DFT code, r²SCAN single point with electric field gradients (5 atoms, 6,750 k-points, spin-polarised): 29 s on 16 vCPUs (AMD EPYC).", "Our DFT code, r²SCAN single point with electric field gradients (5 atoms, 3,168 k-points, spin-polarised): 79 s on 4 vCPUs (Intel Xeon).", "Our DFT code, r²SCAN single point (5 atoms, 1,458 k-points, spin-polarised): 98 s on 4 vCPUs (Intel Xeon).", "Together these used 20 vCPU-minutes."]}}